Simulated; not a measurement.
{"formula": "TmP", "space_group": "Fm-3m", "property": "Seebeck coefficient against doping and temperature", "of": {"carriers": "holes"}, "method": {"name": "Boltzmann equation at a constant relaxation time, on HSE06's bands without spin–orbit coupling, as our own script fitted them to its levels and r²SCAN's", "program": "Our DFT code and BoltzTraP2 26.3.1", "known_error": "In our tests on five undoped semimetals at 300 K, it had the wrong sign in two, and missed the measured coefficients by 8 to 79 μV/K, while it gave another, Fe₂VAl, a false gap of about 1 eV. In later tests with our DFT code on ScAs and WSi₂, whose bands overlap by over 1 eV, it had the right signs, and missed their small coefficients by up to 7 μV/K. Our only test on a doped crystal whose bands overlap by over 0.1 eV in r²SCAN was Cu₃SbSe₄, which is really a semiconductor, and there it missed measured coefficients by up to 370 μV/K. Those tests were with spin–orbit coupling."}, "notes": ["Each mass is that of one parabolic band with as many holes and the same conductivity or Seebeck coefficient. Those are of the holes alone, and count the undoped crystal's own among them.", "While one sign of carrier conducts, the coefficient depends on how the relaxation time changes with energy, and not on its length. The second set of values has scattering in proportion to the density of states, which in doped crystals missed measurements by more, nearly always falling short, and sometimes had the wrong sign. Among undoped semimetals it had the measured sign in CoSi, NbP, NbAs, TaAs and ScAs, but on r²SCAN's bands not in Fe₂VAl.", "Doping only moves the Fermi level in the static crystal's bands, which is crude at 10²¹ per cm³. Phonon drag and polarons are left out, and whether the crystal can be so doped or so heated isn't calculated.", "The remaining notes are on the crystal's structure and ground state.", "Tm is calculated as trivalent, with its 4f electrons held in the core, so their moment and levels are left out. Its PAW file is pslibrary's, regenerated with an added f projector that was set by agreement with VASP."], "caution": "Some of these results are doubtful; see the notes after them.", "structure": {"cell": {"a": 5.576}, "sites": [["Tm", "4a", 0, 0, 0], ["P", "4b", 0.5, 0.5, 0.5]], "relaxed_in": "r²SCAN", "starting_structure": "a calculated one from the Materials Project"}, "values": {"net_doping_per_cm3": [1e+18, 1e+19, 1e+20, 1e+21], "seebeck_coefficient_microvolt_per_K": {"300 K": [-6, -6, -5, 15], "600 K": [-11, -11, -7, 27], "900 K": [-15, -14, -9, 37]}, "seebeck_coefficient_with_scattering_by_density_of_states_microvolt_per_K": {"300 K": [-7, -7, -6, 3], "600 K": [-11, -11, -8, 7], "900 K": [-15, -15, -11, 8]}, "conductivity_over_relaxation_time_1e18_per_ohm_m_s": {"300 K": [66, 66, 65, 87], "600 K": [68, 68, 66, 87], "900 K": [71, 71, 70, 89]}, "undoped_seebeck_coefficient_microvolt_per_K": {"300 K": -6, "600 K": -11, "900 K": -15}, "undoped_seebeck_coefficient_with_scattering_by_density_of_states_microvolt_per_K": {"300 K": -7, "600 K": -11, "900 K": -15}, "undoped_conductivity_over_relaxation_time_1e18_per_ohm_m_s": {"300 K": 66, "600 K": 68, "900 K": 71}, "undoped_carriers_of_each_sign_per_cm3": {"300 K": 2.4e+20, "600 K": 2.5e+20, "900 K": 2.8e+20}, "fermi_level_below_the_valence_band_top_eV": {"300 K": [0.3, 0.31, 0.34, 0.65], "600 K": [0.3, 0.31, 0.34, 0.65], "900 K": [0.3, 0.31, 0.34, 0.64]}, "conductivity_mass_in_electron_masses": {"300 K": [0.24, 0.24, 0.25, 0.33], "600 K": [0.25, 0.25, 0.26, 0.33], "900 K": [0.26, 0.26, 0.27, 0.34]}, "seebeck_mass_in_electron_masses": {"300 K": [0.43, 0.43, 0.44, 0.53], "600 K": [0.46, 0.46, 0.47, 0.55], "900 K": [0.48, 0.48, 0.49, 0.57]}, "highest_power_factor_over_relaxation_time_1e10_W_per_m_K2_s": {"300 K": 2.0, "600 K": 6.5, "900 K": 12}, "doping_at_that_power_factor_per_cm3": {"300 K": 1e+21, "600 K": 1e+21, "900 K": 1e+21}, "seebeck_coefficient_at_that_power_factor_microvolt_per_K": {"300 K": 15, "600 K": 27, "900 K": 37}, "overlap_of_these_bands_eV": 0.6}, "ground_state": {"method": "r²SCAN", "program": "our DFT code", "energy_above_hull_meV_per_atom": 0, "magnetic_order_without_4f_moments": "none"}, "notes_on_the_results": {"notes": ["The bands are r²SCAN's, corrected by a fit to HSE06's own levels at 64 k-points. Near the edges the fit misses a point that is left out of it by about 1 meV, on average.", "The bands have an overlap of 0.60 eV, against an overlap of 0.71 eV in r²SCAN. A narrow gap or an overlap can change much with the method, and these results with it. The 4f electrons of Tm are held in the core. That leaves out their moments, which would scatter the carriers, and their levels, which may lie in the gap and trap them.", "Within 0.3 eV of their top, the valence bands have maxima at Γ (one valley, shared by 3 bands).", "These bands leave out spin–orbit coupling, which our DFT code can't give with the PAW files that we made to hold 4f in the core. It would change the coefficient wherever it splits or moves a band's edge, and may well split the holes', which several bands share. In VASP's r²SCAN, the bands have an overlap of 0.77 eV with it, and an overlap of 0.70 eV without.", "BoltzTraP2 interpolated the bands from 509 k-points that symmetry leaves distinct, and misses further points in and around the overlap by about 1 meV.", "If the real crystal has a gap, even HSE06 may leave it too narrow or closed, since the structure was relaxed without one, which can move the bonds that set it.", "The undoped crystal's own electrons and holes change the coefficient by 10 μV/K or more up to 10²⁰ per cm³ at 300 K, up to 10²⁰ at 600 K and up to 10²¹ at 900 K, and the second set's often at heavier doping and lower temperature too. Those values, of which some even have their sign reversed, hang on the overlap, and on giving electrons and holes the same relaxation time.", "The undoped values hang on the overlap, and the coefficient above all on the assumption that electrons and holes have the same relaxation time.", "The highest power factor is sought among the dopings of 10¹⁷ to 10²¹ per cm³ that give the coefficient the carriers' own sign, and leave the Fermi level within 0.5 eV of the overlap. At 300, 600 and 900 K it is still rising at one of those limits. At 300, 600 and 900 K its coefficient is under 100 μV/K in size, so the carriers' own conduction of heat would leave a poor thermoelectric."]}, "run_times": {"this_property": ["Our DFT code, r²SCAN single point with band energies, 6 runs (2 atoms, 11×11×11 k-mesh): from 4 s (bands at 16 k-points) to 8 s (bands at 244 k-points) on 4 vCPUs, summing to 37 s.", "Gaussian-process model of a hybrid's correction to the bands, 3 runs: 2 s each on 4 vCPUs (AMD EPYC), summing to 6 s.", "Our DFT code, HSE06 single point with band energies, 2 runs (2 atoms, 6×6×6 k-mesh, light settings): 59 s (bands at 20 k-points) and 1.7 min (bands at 28 k-points) on 16 vCPUs (AMD EPYC).", "BoltzTraP2, band interpolation and Boltzmann transport (2 atoms, 4 bands, 509 irreducible k-points): 40 s on 4 vCPUs (AMD EPYC).", "BoltzTraP2, band interpolation and search for valleys (2 atoms, 4 bands, 509 irreducible k-points): 45 s on 4 vCPUs (AMD EPYC).", "Together these used 51 vCPU-minutes."]}}